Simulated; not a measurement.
{"formula": "Sb2OS2", "space_group": "P4/nmm", "property": "Bader charges", "method": {"name": "r²SCAN+rVV10, with Bader's analysis of the density", "program": "our DFT code", "known_error": "In our tests on over 100 crystals, our DFT code's and VASP's mean charges of an element differed by 0.01 e in the median, and by about 0.3 e at most, in perchlorates, where our DFT code's match a calculation with all the electrons."}, "notes": ["Sites are numbered by element in the order of the structure's list, and are given only where an element's atoms differ by 0.05 e or more.", "A Bader charge is not an oxidation state: in a salt it's usually smaller, and in an alloy it also counts how the atoms share the space.", "Our own script averages the atoms' charges, and gives any maximum of the density on a bond between two like atoms of a non-metal or metalloid to those atoms.", "The values leave out spin–orbit coupling.", "The remaining notes are on the crystal's structure and ground state.", "The ground state's two gaps alone don't show whether spin–orbit coupling has inverted the bands.", "With spin–orbit coupling a gap in r²SCAN+rVV10 is usually too narrow, unless the bands are inverted, so it needn't be nearer the real one than the gap without."], "caution": "The crystal's structure or ground state is in some doubt; see the notes after the results.", "values": {"mean_charges_e": {"Sb": 1.54, "O": -1.27, "S": -0.91}, "charges_of_unlike_sites_e": {"Sb1": 1.83, "Sb2": 1.25}, "mean_basin_volumes_Å3": {"Sb": 18.8, "O": 11.5, "S": 25.2}}, "structure": {"origin_choice": 2, "cell": {"a": 3.836, "c": 13.536}, "sites": [["Sb", "2c", 0.25, 0.25, 0.09], ["Sb", "2c", 0.25, 0.25, 0.6355], ["O", "2a", 0.75, 0.25, 0], ["S", "2c", 0.25, 0.25, 0.3837], ["S", "2c", 0.25, 0.25, 0.8133]], "relaxed_in": "r²SCAN+rVV10", "starting_structure": "a guess, made by putting other elements into another crystal's structure, and relaxing or resizing it with learned potentials"}, "ground_state": {"method": "r²SCAN+rVV10", "program": "our DFT code", "energy_above_hull_meV_per_atom": 69, "magnetic_order": "none"}, "notes_on_the_results": {"notes": ["The remaining notes are on the crystal's structure and ground state.", "The crystal lies 69 meV per atom above another structure of this formula, a measured one (COD 9009342) in space group P-1.", "In r²SCAN+rVV10, a gap as narrow as this crystal's is often half the real one, or less."]}, "run_times": {"this_property": ["Our DFT code, r²SCAN+rVV10 single point with Bader charges (10 atoms, 196 k-points): 11 s on 4 vCPUs (AMD EPYC)."]}}